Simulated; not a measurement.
{"formula": "Sr4AsSe2", "space_group": "Cmcm", "property": "relaxed structure and formation energy", "method": {"name": "r²SCAN+rVV10", "program": "dft", "known_error": "On compounds with a large volume per atom in our tests, it missed measured formation enthalpies by 0.06 eV per atom and volumes by 1.7% on average. Its competing phases and elements may have used any of our builds. Put on one zero, their energies agreed within 0.13 meV per atom in nine of ten, but about one magnetic run in fifty ended in another state."}, "notes": ["A learned potential took the relaxation's first steps, and DFT finished it. No distortion of lower symmetry was looked for, except any that an order of spins or orbitals brings, so the crystal may be unstable against one.", "A label such as Sr1 counts that element's sites, in the structure's order.", "The formation energy is relative to fcc Sr (ferromagnetic in r²SCAN+rVV10, unlike the real metal; the moments lower that metal by about 8 meV per Sr atom), grey As and trigonal Se.", "Our list of phases has no other structure of this formula, so none was compared.", "Its gap is called direct or indirect in the zone of the magnetic cell, which is twice as large as the crystal's primitive cell and folds its bands.", "r²SCAN+rVV10 can choose the wrong magnetic order, or give one to a crystal that really has none."], "values": {"formation_energy_eV_per_atom": -1.774, "energy_above_hull_meV_per_atom": 83, "cohesive_energy_eV_per_atom": 4.09, "band_gap_eV": 0.41, "gap_is_direct": false, "least_direct_gap_eV": 0.42, "density_g_per_cm3": 4.2, "volume_Å3_per_atom": 32.93, "magnetic_order": "antiferromagnetic", "kind_of_order_is_decided_in_this_method": true, "net_moment_μB_per_formula_unit": 0.0, "dimensions_of_bonding": 3, "is_polar": false, "nearest_neighbours_Å": {"Sr–Se": 3.04, "Sr–As": 3.15}, "neighbours": {"Sr1": "4 Se at 3.04 Å and 2 As at 4.02 Å [SrSe₄As₂ octahedron, uneven bonds]", "Sr2": "2 Se at 3.10 Å and 2 As at 3.15 Å [SrSe₂As₂, with angles of 88, 107 and 131°]", "Sr3": "3 Se (1 at 3.04 and 2 at 3.15 Å) and 2 As at 3.24 Å [SrSe₃As₂ square pyramid]", "As": "8 Sr (2 at 3.15, 4 at 3.24 and 2 at 4.02 Å)", "Se": "6 Sr (3 at 3.04, 1 at 3.10 and 2 at 3.15 Å)"}, "shortest_distances_of_other_pairs_Å": {"Sr–Sr": 3.55}, "lowest_mixture_of_other_formulas": [{"formula": "SrSe", "space_group": "Fm-3m", "share_of_atoms": 0.571, "formation_energy_eV_per_atom": -2.388, "structure_is_from": "the Materials Project"}, {"formula": "Sr5As3", "space_group": "P6_3/mcm", "share_of_atoms": 0.381, "formation_energy_eV_per_atom": -1.293, "structure_is_from": "the Materials Project"}, {"formula": "Sr", "share_of_atoms": 0.048}], "energy_above_that_mixture_meV_per_atom": 83}, "structure": {"cell": {"a": 4.392, "b": 14.277, "c": 14.703}, "sites": [["Sr", "4a", 0, 0, 0], ["Sr", "4c", 0, 0.4556, 0.25], ["Sr", "8f", 0, 0.2753, 0.6292], ["As", "4c", 0, 0.1135, 0.25], ["Se", "8f", 0, 0.3651, 0.0583]], "relaxed_in": "r²SCAN+rVV10", "before_relaxation": {"source": "a calculated one from the Alexandria database", "space_group": "Cmcm", "cell": {"a": 4.418, "b": 14.419, "c": 14.857}, "sites": [["Sr", "4a", 0, 0, 0], ["Sr", "4c", 0, 0.4577, 0.25], ["Sr", "8f", 0, 0.2755, 0.6284], ["As", "4c", 0, 0.1145, 0.25], ["Se", "8f", 0, 0.3655, 0.059]]}}, "notes_on_the_results": {"notes": ["The hull is built from a list of measured and predicted phases of these elements, in the same method. Most of those were relaxed by a learned potential and then loosely by DFT, which in a few left the potential's cell as it was. Unlike the crystal, the competing phases and elements weren't searched for opposed orders of spins that no one atom holds, which could lower some of them.", "Through its 2 As and 4 Se, Sr1 shares edges with 12 Sr, and corners with 10 Sr (Sr–Se/As–Sr 132 to 177°). Through its 2 As and 2 Se, Sr2 shares edges with 6 Sr, and corners with 12 Sr (Sr–Se/As–Sr 88 to 180°). Through its 2 As and 3 Se, Sr3 shares edges with 9 Sr, and corners with 11 Sr (Sr–Se/As–Sr 88 to 180°).", "Each spin is spread over several atoms or lies between them. The spin density's absolute value adds up to 0.89 μB per formula unit, and the moments within atomic spheres, without their signs, to 0.17. The state that counts as parallel spins has a net moment of 0.99 μB per formula unit."]}, "run_times": {"relaxation_and_ground_state": ["The learned potential PET-MAD, first guess at the structure, which DFT may not use (14 atoms): 13 s on 4 vCPUs (AMD EPYC).", "r²SCAN+rVV10 single point, 2 runs (14 atoms): 18 s (80 k-points, light settings) and 64 s (24 k-points, spin-polarised) on 4 vCPUs (Intel Xeon).", "r²SCAN+rVV10 single point, 12 runs: from 9 s (14 atoms, 80 k-points, spin-polarised, light settings) to 21 s (28 atoms, 48 k-points, spin-polarised, light settings) on 16 vCPUs (AMD EPYC), summing to 2.9 min.", "r²SCAN+rVV10 relaxation, 2 runs (14 atoms, 80 k-points, 5 steps): 17 s and 27 s (spin-polarised) on 16 vCPUs (AMD EPYC).", "r²SCAN+rVV10 single point, 24 runs (spin-polarised): from 22 s (14 atoms, 40 k-points, light settings) to 8.6 min (28 atoms, 96 k-points) on 4 vCPUs (Intel Xeon), summing to 61 min.", "r²SCAN+rVV10 single point (28 atoms, 96 k-points, spin-polarised): 4.3 min on 16 vCPUs (Intel Xeon).", "r²SCAN+rVV10 single point with band energies, 2 runs (28 atoms, 96 k-points, spin-polarised): 2.6 min (bands at 13 k-points) and 3.2 min (bands at 69 k-points) on 16 vCPUs (Intel Xeon).", "Together these used 7.9 vCPU-hours."]}}